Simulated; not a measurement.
{"formula": "C16H12Br2CuN2O2", "space_group": "P-1", "property": "band gap", "method": {"name": "HSE06, without phonons or spin–orbit coupling", "program": "dft", "known_error": "In our tests on nine magnetic oxides of copper, HSE06's gap was always wider than the measured one, by 1.4 eV on average."}, "notes": ["Excitations within a partly filled d shell can absorb light far below this gap.", "Coordinates of k are in the reciprocal axes of the conventional cell.", "The remaining notes are on the crystal's structure and ground state.", "r²SCAN+rVV10 can choose the wrong magnetic order, or give one to a crystal that really has none."], "caution": "The crystal's structure or ground state is in some doubt; see the notes after the results.", "structure": {"cell": {"a": 8.154, "b": 9.574, "c": 10.942, "alpha": 116.96, "beta": 92.59, "gamma": 101.06}, "sites": [["N", "2i", 0.0927, 0.1787, 0.2138], ["N", "2i", 0.1905, 0.3615, 0.1017], ["H", "2i", 0.0687, 0.688, 0.4585], ["H", "2i", 0.1016, 0.1053, 0.3625], ["H", "2i", 0.1189, 0.0221, 0.5764], ["H", "2i", 0.2039, 0.8365, 0.3417], ["H", "2i", 0.2572, 0.4947, 0.3153], ["H", "2i", 0.3246, 0.2786, 0.35], ["H", "2i", 0.3299, 0.582, 0.8877], ["H", "2i", 0.3352, 0.1623, 0.1702], ["H", "2i", 0.3559, 0.5235, 0.065], ["H", "2i", 0.3793, 0.803, 0.1956], ["H", "2i", 0.4309, 0.4481, 0.226], ["H", "2i", 0.4721, 0.9111, 0.0418], ["Cu", "2i", 0.0155, 0.7978, 0.9341], ["C", "2i", 0.0118, 0.6612, 0.3566], ["C", "2i", 0.0176, 0.7142, 0.1573], ["C", "2i", 0.0228, 0.1071, 0.2798], ["C", "2i", 0.0877, 0.7439, 0.2905], ["C", "2i", 0.1403, 0.4034, 0.9037], ["C", "2i", 0.1382, 0.4577, 0.7088], ["C", "2i", 0.1522, 0.9722, 0.7474], ["C", "2i", 0.2085, 0.0369, 0.66], ["C", "2i", 0.2133, 0.4898, 0.8366], ["C", "2i", 0.2349, 0.4337, 0.0298], ["C", "2i", 0.267, 0.9897, 0.8591], ["C", "2i", 0.2738, 0.2499, 0.245], ["C", "2i", 0.2986, 0.4009, 0.228], ["C", "2i", 0.3737, 0.1175, 0.6804], ["C", "2i", 0.436, 0.0757, 0.8764], ["C", "2i", 0.4888, 0.1373, 0.7889], ["O", "2i", 0.0975, 0.7941, 0.1002], ["O", "2i", 0.2263, 0.9329, 0.9441], ["Br", "2i", 0.2434, 0.572, 0.6178], ["Br", "2i", 0.445, 0.1973, 0.5558]], "relaxed_in": "r²SCAN+rVV10", "starting_structure": "a measured one from the Crystallography Open Database"}, "values": {"band_gap_eV": 2.78, "gap_type": "direct", "valence_top_at": "zone-boundary point k = (0, 0.5, −0.5)", "conduction_bottom_at": "zone-boundary point k = (0, 0.5, −0.5)", "least_direct_gap_eV": 2.78, "sizes_of_the_largest_moments_within_atomic_spheres_μB": {"Cu": 0.7}}, "ground_state": {"method": "r²SCAN+rVV10", "program": "dft", "energy_above_hull_meV_per_atom": 308, "band_gap_eV": 1.73, "magnetic_order": "antiferromagnetic", "kind_of_order_is_decided_in_this_method": false}, "notes_on_the_results": {"notes": ["The remaining notes are on the crystal's structure and ground state.", "The magnetic order is undecided, since the lowest states are too close to rank with confidence.", "The gap depends on the order: in r²SCAN+rVV10 and on the same k-points, another state, with a net moment of 1.0 μB per formula unit, has a gap that is 0.06 eV narrower."]}, "run_times": {"this_property": ["HSE06 single point with band energies (70 atoms, 12 k-points, bands at 7 k-points, spin-polarised): 88 s on 32 vCPUs (AMD EPYC)."]}}